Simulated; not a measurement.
{"formula": "NiCu6Au", "space_group": "P4/mmm", "property": "plasma frequency and Fermi velocity", "method": {"name": "r²SCAN", "program": "The DFT code and BoltzTraP2 26.3.1", "known_error": "In our tests on 28 metals, its plasma frequencies missed the measured ones by 13% in the median and were mostly too high, most of all in the magnets Fe and FeSn, at 1.7 and 2.6 times the measured."}, "notes": ["BoltzTraP2 interpolated the bands from 1274 irreducible k-points. The sums over the Fermi surface are at 300 K, without spin–orbit coupling. The plasma frequency is Drude's, unscreened. All electrons are taken to have one mean free path λ, which isn't calculated. Correlations that make electrons heavier are left out."], "values": {"plasma_frequency_eV": 6.07, "rms_fermi_velocity_1e5_m_per_s": 7.99, "resistivity_times_mean_free_path_1e-16_ohm_m2": 11.1, "lowest_plasma_frequency_eV": 5.98, "highest_plasma_frequency_eV": 6.11, "resistivity_times_mean_free_path_along_best_axis_1e-16_ohm_m2": 11.0, "resistivity_times_mean_free_path_along_worst_axis_1e-16_ohm_m2": 11.3}, "structure": {"cell": {"a": 3.656, "c": 7.229}, "sites": [["Ni", "1a", 0, 0, 0], ["Cu", "1c", 0.5, 0.5, 0], ["Cu", "1d", 0.5, 0.5, 0.5], ["Cu", "4i", 0, 0.5, 0.2342], ["Au", "1b", 0, 0, 0.5]], "relaxed_in": "r²SCAN", "starting_structure": "a calculated one from the Alexandria database"}, "ground_state": {"method": "r²SCAN", "program": "dft", "energy_above_hull_meV_per_atom": 13, "magnetic_order": "none"}, "notes_on_the_results": {"notes": ["The plasma frequency is 6.11 eV in the ab plane and 5.98 along c, with a root mean square of 6.07. On their own k-mesh, these sums have 0.27 states per eV and atom at the Fermi level.", "The resistivity times λ is 11.0 × 10⁻¹⁶ Ω m² in the ab plane and 11.3 along c, with a harmonic mean of 11.1."]}, "run_times": {"this_property": ["r²SCAN single point with band energies, 2 runs (8 atoms, 486 k-points): 12 s (bands at 90 k-points) and 19 s (bands at 196 k-points) on 4 vCPUs (AMD EPYC).", "r²SCAN single point with band energies, 6 runs (8 atoms, 486 k-points): from 12 s (bands at 320 k-points) to 15 s (bands at 495 k-points) on 16 vCPUs (AMD EPYC), summing to 79 s.", "BoltzTraP2, band interpolation and Boltzmann transport, 4 runs (8 atoms): from 21 s (7 bands, 196 irreducible k-points) to 35 s (8 bands, 1,274 irreducible k-points) on 4 vCPUs (AMD EPYC), summing to 1.7 min.", "Together these used 30 vCPU-minutes."]}}